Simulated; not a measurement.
{"formula": "Rb2O2H2SeCl4", "space_group": "Cmc2_1", "property": "Seebeck coefficient against doping and temperature", "of": {"carriers": "holes"}, "method": {"name": "Boltzmann equation at a constant relaxation time, on HSE06's bands with spin–orbit coupling, as our own script fitted them to its levels and r²SCAN's", "program": "The DFT code and BoltzTraP2 26.3.1", "known_error": "In our only tests with gaps over 1 eV in r²SCAN, on three oxides and TiCoSb, whose gaps reach 2.2 eV, it fell short of all 14 measured coefficients, typically by a third. Our checks add no k-points between the lines that a note describes, so a value can occasionally be off by several times what they show, above all where many bands cross near an edge, as in a supercell."}, "notes": ["Each mass is that of one parabolic band with as many holes and the same conductivity or Seebeck coefficient.", "The values without an axis are for grains of all orientations side by side.", "While one sign of carrier conducts, the coefficient depends on how the relaxation time changes with energy, and not on its length. The second set of values has scattering in proportion to the density of states, which in doped crystals missed measurements by more, nearly always falling short, and sometimes had the wrong sign.", "The highest power factor is sought among the dopings of 10¹⁷ to 10²¹ per cm³ that give the coefficient the carriers' own sign, and leave the Fermi level within 0.5 eV of the gap.", "Doping only moves the Fermi level in the static crystal's bands, which is crude at 10²¹ per cm³. Phonon drag and polarons are left out, and whether the crystal can be so doped or so heated isn't calculated.", "The remaining notes are on the crystal's structure and ground state.", "The gap in r²SCAN is typically 20 to 30% too narrow, by our tests."], "structure": {"cell": {"a": 10.445, "b": 9.981, "c": 9.229}, "sites": [["Rb", "8b", 0.2141, 0.2411, 0], ["O", "4a", 0, 0.04, 0.9975], ["O", "4a", 0, 0.4546, 0.9498], ["H", "4a", 0, 0.0035, 0.4041], ["H", "4a", 0, 0.0331, 0.5663], ["Se", "4a", 0, 0.4876, 0.7785], ["Cl", "4a", 0, 0.2421, 0.7017], ["Cl", "4a", 0, 0.2654, 0.2897], ["Cl", "8b", 0.2376, 0.4955, 0.7492]], "relaxed_in": "r²SCAN", "starting_structure": "a measured one from the Crystallography Open Database"}, "values": {"net_doping_per_cm3": [1e+18, 1e+19, 1e+20, 1e+21], "seebeck_coefficient_microvolt_per_K": {"300 K": [600, 403, 215, 76], "600 K": [697, 499, 303, 124], "900 K": [740, 542, 344, 153]}, "seebeck_coefficient_with_scattering_by_density_of_states_microvolt_per_K": {"300 K": [536, 339, 154, 46], "600 K": [636, 438, 245, 89], "900 K": [696, 498, 303, 129]}, "seebeck_coefficient_by_axis_microvolt_per_K": {"a": {"300 K": [604, 406, 219, 79], "600 K": [702, 504, 308, 127], "900 K": [744, 546, 349, 156]}, "b": {"300 K": [602, 405, 218, 77], "600 K": [698, 500, 305, 124], "900 K": [741, 543, 345, 153]}, "c": {"300 K": [562, 364, 173, 17], "600 K": [635, 437, 240, 58], "900 K": [677, 479, 281, 90]}}, "conductivity_over_relaxation_time_1e18_per_ohm_m_s": {"300 K": [0.015, 0.15, 1.4, 12], "600 K": [0.013, 0.13, 1.2, 11], "900 K": [0.011, 0.11, 1.1, 9.5]}, "conductivity_over_relaxation_time_by_axis_1e18_per_ohm_m_s": {"a": {"300 K": [0.02, 0.2, 2.0, 17], "600 K": [0.018, 0.18, 1.8, 16], "900 K": [0.016, 0.16, 1.5, 14]}, "b": {"300 K": [0.021, 0.21, 2.0, 17], "600 K": [0.018, 0.18, 1.8, 16], "900 K": [0.016, 0.16, 1.5, 14]}, "c": {"300 K": [0.0035, 0.034, 0.31, 1.2], "600 K": [0.002, 0.019, 0.18, 0.98], "900 K": [0.0013, 0.012, 0.12, 0.76]}}, "fermi_level_below_the_valence_band_top_eV": {"300 K": [-0.11, -0.05, 0.01, 0.13], "600 K": [-0.29, -0.17, -0.05, 0.11], "900 K": [-0.49, -0.31, -0.13, 0.08]}, "conductivity_mass_in_electron_masses": {"300 K": [1.9, 1.9, 2.0, 2.3], "600 K": [2.2, 2.2, 2.3, 2.6], "900 K": [2.6, 2.6, 2.6, 3.0]}, "seebeck_mass_in_electron_masses": {"300 K": [2.3, 2.3, 2.4, 2.6], "600 K": [2.4, 2.4, 2.4, 2.3], "900 K": [2.3, 2.3, 2.2, 2.1]}, "highest_power_factor_over_relaxation_time_1e10_W_per_m_K2_s": {"300 K": 8.2, "600 K": 18, "900 K": 23}, "doping_at_that_power_factor_per_cm3": {"300 K": 4e+20, "600 K": 6e+20, "900 K": 7e+20}, "seebeck_coefficient_at_that_power_factor_microvolt_per_K": {"300 K": 120, "600 K": 163, "900 K": 178}, "gap_of_these_bands_eV": 3.76}, "ground_state": {"method": "r²SCAN", "program": "dft", "energy_above_hull_meV_per_atom": 0, "magnetic_order": "none"}, "notes_on_the_results": {"notes": ["The bands are r²SCAN's, corrected by a fit to HSE06's own levels at 35 k-points. Near the edges the fit misses a point that is left out of it by about 2 meV, on average.", "The bands have a gap of 3.76 eV, against a gap of 3.11 eV in r²SCAN with spin–orbit coupling.", "Within 0.3 eV of their top, the valence bands have maxima at the zone-boundary point k = (1, 0, 0) (one valley) and at the zone-boundary point k = (1, 0, 0.5) (one valley, 0.06 eV lower). Here k is in the reciprocal axes of the conventional cell. Valleys with a barrier of under 15 meV between them count as one. Where two bands cross, the interpolation can make the crossing look like a valley.", "The sums count the calculated bands' states within 1.2 eV of the band edges, with BoltzTraP2's limit on the Fermi function's argument (fd._FD_XMAX) set to 60. For the second set, our script finds the mean squared velocity at each energy in bins of 0.005 meV, on up to eight randomly shifted k-meshes.", "BoltzTraP2 interpolated the bands from 225 k-points that symmetry leaves distinct, and misses further points near the edges by about 1 meV. The crystal's lattice planes lie up to 9.2 Å apart, so each k-point near a band edge was put on a line of 16 across the zone, at right angles to those planes. As a check, the sums were repeated with lines of half as many, and with a Fourier series that is smoother from one line to the next, each time with other random shifts. That changes the given tables of Seebeck coefficients and conductivities by 5% or less, with a coefficient's size taken as at least 86 μV/K and at most 500."]}, "run_times": {"this_property": ["r²SCAN+SOC single point with band energies, 5 runs (22 atoms, 32 k-points): from 26 s (bands at 7 k-points) to 2.0 min (bands at 55 k-points) on 16 vCPUs, summing to 6.2 min.", "Gaussian-process model of a hybrid's correction to the bands, 3 runs: 1 to 2 s each on 4 vCPUs (AMD EPYC), summing to 4 s.", "HSE06+SOC single point with band energies, 2 runs (22 atoms, 8 k-points, light settings): 3.8 min (bands at 12 k-points) and 4.4 min (bands at 18 k-points) on 32 vCPUs (Intel Xeon).", "r²SCAN+SOC single point with band energies, 2 runs (22 atoms, 32 k-points, bands at 65 k-points): 1.9 to 2.0 min each on 16 vCPUs (Intel Xeon).", "BoltzTraP2, band interpolation and Boltzmann transport, 3 runs (22 atoms, 32 bands): from 20 s (115 irreducible k-points) to 22 s (225 irreducible k-points) on 4 vCPUs (AMD EPYC), summing to 63 s.", "BoltzTraP2, band interpolation and search for valleys (22 atoms, 32 bands, 101 irreducible k-points): 2 s on 4 vCPUs (AMD EPYC).", "Together these used 7.1 vCPU-hours."]}}